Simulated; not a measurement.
{"formula": "Ag2(BF4)F2", "space_group": "Pmc2_1", "property": "electric field gradients and quadrupole couplings", "method": {"name": "r²SCAN", "program": "dft", "known_error": "In our tests on 74 crystals, none a known magnet or with a U, 83 quadrupole couplings lay typically 10% from the measured ones, but small ones can be far off, and in four salts with nearly degenerate d orbitals Fe's Mössbauer splittings were mostly 1.6 to 3 times too large."}, "notes": ["The gradients are for atoms at rest. Vzz is the tensor's principal value of largest size. A coupling is the size of eQVzz/h, for the isotope's tabulated quadrupole moment Q (Stone, IAEA, INDC(NDS)-0833, 2021). A site's number counts its element's sites in the structure's order.", "The gradients are those of the magnetic state, whose order, uneven filling of the orbitals or slight distortion can give a site a gradient or an asymmetry that the structure's symmetry forbids. Where it makes a site's atoms differ, the largest is given. An NQR line leaves out the hyperfine field of that order, which would split it.", "The remaining notes are on the crystal's structure and ground state.", "Without a U, r²SCAN can turn an insulating oxide or halide with moments into a metal.", "r²SCAN can give a metal moments that are too large, or that the real one lacks, and can choose the wrong order."], "caution": "The crystal's structure or ground state is in some doubt; see the notes after the results.", "values": {"sites": {"Ag1": {"Vzz_1e21_V_per_m2": 5.53, "asymmetry": 0.48}, "Ag2": {"Vzz_1e21_V_per_m2": 4.39, "asymmetry": 0.55}, "B": {"Vzz_1e21_V_per_m2": -0.35, "asymmetry": 0.65, "Vzz_axis": "at 17° to its shortest bond (to F)", "isotope": "11B", "quadrupole_coupling_size_MHz": 0.344, "highest_NQR_line_MHz": 0.184}, "F1": {"Vzz_1e21_V_per_m2": -11.7, "asymmetry": 0.34}, "F2": {"Vzz_1e21_V_per_m2": -11.1, "asymmetry": 0.6}, "F3": {"Vzz_1e21_V_per_m2": 14.6, "asymmetry": 0.2}, "F4": {"Vzz_1e21_V_per_m2": 13.8, "asymmetry": 0.3}, "F5": {"Vzz_1e21_V_per_m2": 14.3, "asymmetry": 0.22}}}, "structure": {"cell": {"a": 5.13, "b": 7.777, "c": 6.671}, "sites": [["Ag", "2a", 0, 0.129, 0], ["Ag", "2a", 0, 0.37, 0.4456], ["B", "2b", 0.5, 0.1906, 0.6124], ["F", "2a", 0, 0.1073, 0.3374], ["F", "2a", 0, 0.392, 0.1025], ["F", "2b", 0.5, 0.0162, 0.5738], ["F", "2b", 0.5, 0.2882, 0.436], ["F", "4c", 0.2755, 0.2374, 0.7239]], "relaxed_in": "r²SCAN", "starting_structure": "a calculated one from the Alexandria database"}, "ground_state": {"method": "r²SCAN", "program": "dft", "energy_above_hull_meV_per_atom": 38, "magnetic_order": "ferromagnetic", "kind_of_order_is_decided_in_this_method": false}, "notes_on_the_results": {"notes": ["By Löwdin's projections, B's p orbital along the axis of Vzz holds 0.51 electrons, and the two across it 0.51 each on average. These counts move charge from anions to cations, so they compare only between sites with like neighbours, and to about 0.03 electron. In our tests an imbalance of under 0.2 electron followed the gradient poorly.", "At Ag1, Ag2, F1, F2, F3, F4 and F5, a coarser mesh of k-points may change the gradient by up to a quarter, or by 0.04 × 10²¹ V/m² where it is small.", "The remaining notes are on the crystal's structure and ground state.", "The crystal's relaxation began in space group P1 with 18 atoms in the primitive cell, and ended within 0.03 Å of the higher symmetry of space group Pmc2_1.", "The magnetic order is undecided, since the lowest states are too close to rank with confidence."]}, "run_times": {"this_property": ["r²SCAN single point with electric field gradients, 2 runs (18 atoms, spin-polarised): 2.6 min (320 k-points) and 4.1 min (672 k-points) on 16 vCPUs (AMD EPYC).", "r²SCAN single point (18 atoms, 360 k-points, spin-polarised): 3.4 min on 16 vCPUs (AMD EPYC).", "Together these used 2.7 vCPU-hours."]}}